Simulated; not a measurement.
{"material": "CuPd(110) on LaAlO₃(10−14) (rhombohedral perovskite structure)", "family": "metal films on oxides and halides", "design": {"metal": "CuPd(110)", "substrate": "LaAlO3(10-14)"}, "interface": "CuPd(110) on LaAlO₃(10−14) (rhombohedral perovskite structure)", "metal_structure": "caesium chloride", "model": "A clean film on a clean face, at 0 K. It is strained to a common cell with at least six of its atoms to a layer, and never to a smaller one or a multiple of that, even where the two lattices match, so it usually meets the face at many different sites. The work of adhesion is the work to part them, or twice the metal's surface energy if that is less. The contact angle follows from it by the Young–Dupré equation.", "method": "r²SCAN+rVV10 with PAW at 450 eV, in the DFT code. The learned potential PET-MAD searched for the face's reconstruction and the film's placing, and DFT relaxed the lowest that it found, with the ceramic's lower half held and the film's outer layers rigid. There is no dipole correction. Each material's crystal and surface energy, and an insulator's band edges, were calculated once beforehand, and aren't among this design's timed runs.", "check_against_measurements": {"summary": "The work of adhesion was compared with published wetting, mostly read at second hand (Harding 1970, Ogino 1973, Li 1992, Gladkikh 2015, and others). Nearly all is of liquid drops, whose works were divided by 0.78, the median ratio of the liquids' measured tensions to the calculated surface energies. On 46 pairs, changes were 0.73 J/m² off, against 0.84 for predicting none, but changes of substrate alone were no better than predicting none, and Fe, Co and Ni on silica came out about 1 J/m² too low. So the least change is supported only for a change of metal. A single contact angle, fitted to all pairs, does better, at 0.60. Pairs that reacted in the laboratory were left out, though some are allowed here, such as Ti on MgO. The angle was not scored, and the height and the barrier are unchecked. Three pairs that were found later, on Y₂O₃ and BaTiO₃, were missed by 0.4 to 0.6 J/m², and leave those figures nearly as they are. Only 16 of the listed crystals were compared, so the rest are unchecked, as are films of Sb, Bi and compounds.", "properties": {"work of adhesion": {"bar": "missed, with an error in a change of 0.73 J/m² where at most 0.45 was allowed, and 73% of signs right where 80% were needed", "least_change_taken_as_resolved": "0.8 J/m²"}}, "failed": {"a work of adhesion's change between two substrates": "an error in a change of 0.68 J/m², against a bar of 0.45 and 0.60 for predicting no change"}}, "known_limit": "The work to part is the strained film's, while the metal's surface energy is the unstrained one. The contact angle, the cap on the work of adhesion and any interface energy therefore mix the two, and may be biased where the strain changes the film's area by over 5%, as it does in this cell. The size of that bias wasn't calculated.", "warnings": ["The film is perfectly ordered, and none of its elements is let gather at a face. Its contact angle is only formal."], "work_of_adhesion_J_per_m2": 1.43, "work_to_part_J_per_m2": 1.43, "work_to_part_before_sides_relax_J_per_m2": 1.56, "work_to_part_by_PET_MAD_J_per_m2": 1.04, "contact_angle_degrees": 106, "metal_surface_energy_J_per_m2": 1.95, "ceramic_surface_energy_mean_of_both_faces_J_per_m2": 1.85, "first_layer_above_highest_ceramic_atom_angstrom": 1.8, "first_layer_to_nearest_ceramic_atom": {"Cu–O": {"least_angstrom": 1.9, "mean_angstrom": 2.17}, "Cu–La": {"least_angstrom": 3.21, "mean_angstrom": 3.39}, "Cu–Al": {"least_angstrom": 3.36, "mean_angstrom": 3.39}, "Pd–O": {"least_angstrom": 2.91, "mean_angstrom": 3.05}, "Pd–La": {"least_angstrom": 2.85, "mean_angstrom": 3.31}, "Pd–Al": {"least_angstrom": 3.07, "mean_angstrom": 3.51}}, "in_the_top_angstrom_of_a_cell_of_the_bare_face": "4 O and 2 La", "area_angstrom2": 40.5, "film_principal_strains": [0.0421, 0.0411], "angle_as_laid_between_film_shortest_in_plane_bond_and_face_shortest_repeat_degrees": 0.0, "k_mesh": [5, 4, 1], "electron_barrier_with_HSE06_edges_eV": 1.91, "ceramic_HSE06_gap_on_its_mesh_eV": 5.29, "barrier_range_over_the_middle_atoms_eV": 0.24, "barrier_definition": "The bulk's HSE06 conduction edge, lined up on the electrostatic potential at the slab's middle atoms, less the slab's r²SCAN+rVV10 Fermi level. The range is the span of those atoms' line-ups. That span is between single sites of a thin, relaxed slab, and isn't the mean's error. In 173 test designs the innermost atoms alone moved the mean by at most about 0.25 eV.", "bulk_HSE06_and_r2SCAN_edges_seconds_on_16_CPUs": 36, "crystals": ["LaAlO₃ is indexed in R-3c, with a = 5.353 Å, c = 13.077 Å, as DFT relaxed it. It started from the Crystallography Open Database's entry 1521190, which PET-MAD relaxed first.", "CuPd is indexed in Pm-3m, with a = 2.966 Å, as DFT relaxed it. It started from the Crystallography Open Database's entry 9008813, which PET-MAD relaxed first."], "structure_relaxed_by_PET_MAD": {"cell_angstrom": [[-3.093, 4.37, 0.0], [-6.174, -4.37, 0.0], [0.0, 0.0, 29.072]], "elements": ["O", "O", "La", "Al", "Al", "La", "O", "O", "O", "O", "O", "O", "La", "La", "Al", "Al", "O", "O", "O", "O", "O", "O", "La", "La", "Al", "Al", "O", "O", "O", "O", "O", "O", "La", "Al", "La", "Al", "O", "O", "O", "O", "Pd", "Pd", "Pd", "Cu", "Cu", "Cu", "Pd", "Pd", "Pd", "Cu", "Cu", "Cu", "Pd", "Pd", "Pd", "Cu", "Cu", "Cu", "Pd", "Pd", "Pd", "Cu", "Cu", "Cu"], "positions_angstrom": [[-5.192, 0.827, 5.5], [-7.125, -2.988, 5.5], [-6.18, -1.087, 6.442], [-6.291, -4.184, 6.59], [-6.043, 2.012, 6.59], [-3.085, 1.086, 6.442], [-7.694, 1.06, 6.476], [-1.564, -1.055, 6.476], [-3.945, -1.035, 7.612], [-2.294, 3.178, 7.612], [-5.43, 1.244, 8.087], [-6.812, -3.35, 8.087], [-1.53, -1.082, 9.212], [-7.708, 1.101, 9.212], [-4.616, 0.005, 9.183], [-7.71, -2.17, 9.183], [-3.015, 1.014, 9.175], [-6.226, -0.996, 9.175], [-2.43, 3.291, 10.459], [-3.884, -1.201, 10.459], [-5.257, 1.106, 10.608], [-6.884, -3.141, 10.608], [-6.152, -1.074, 11.842], [-3.066, 1.109, 11.84], [-6.161, -4.363, 11.879], [-6.149, 2.211, 11.88], [-7.639, 1.023, 11.904], [-1.584, -0.985, 11.865], [-3.938, -0.98, 13.02], [-2.29, 3.14, 13.02], [-6.834, -3.342, 13.436], [-5.39, 1.254, 13.435], [-1.518, -1.054, 14.637], [-4.546, -0.078, 14.487], [-7.684, 1.109, 14.558], [-7.763, -2.063, 14.483], [-3.03, 1.073, 14.612], [-6.178, -1.029, 14.479], [-8.583, -0.848, 15.583], [-3.747, -1.31, 15.581], [-5.591, 0.406, 17.346], [-10.741, -1.142, 17.534], [-6.647, -2.617, 17.362], [-8.163, -0.391, 17.387], [-7.174, 2.55, 17.389], [-9.193, -3.322, 17.36], [-7.632, 1.063, 19.387], [-3.498, -0.405, 19.443], [-8.66, -1.864, 19.433], [-6.087, -1.117, 19.377], [-5.07, 1.725, 19.459], [-10.183, 0.371, 19.451], [-5.545, 0.317, 21.474], [-10.692, -1.14, 21.474], [-6.572, -2.596, 21.474], [-8.118, -0.411, 21.474], [-7.091, 2.502, 21.474], [-9.145, -3.324, 21.474], [-7.605, 1.045, 23.572], [-3.485, -0.411, 23.572], [-8.632, -1.868, 23.572], [-6.058, -1.14, 23.572], [-5.031, 1.773, 23.572], [-10.178, 0.317, 23.572]]}, "structure_relaxed_by_DFT": {"cell_angstrom": [[-3.093, 4.37, 0.0], [-6.174, -4.37, 0.0], [0.0, 0.0, 29.072]], "elements": ["O", "O", "La", "Al", "Al", "La", "O", "O", "O", "O", "O", "O", "La", "La", "Al", "Al", "O", "O", "O", "O", "O", "O", "La", "La", "Al", "Al", "O", "O", "O", "O", "O", "O", "La", "Al", "La", "Al", "O", "O", "O", "O", "Pd", "Pd", "Pd", "Cu", "Cu", "Cu", "Pd", "Pd", "Pd", "Cu", "Cu", "Cu", "Pd", "Pd", "Pd", "Cu", "Cu", "Cu", "Pd", "Pd", "Pd", "Cu", "Cu", "Cu"], "positions_angstrom": [[-5.192, 0.827, 5.5], [-7.125, -2.988, 5.5], [-6.18, -1.087, 6.442], [-6.291, -4.184, 6.59], [-6.043, 2.012, 6.59], [-3.085, 1.086, 6.442], [-7.694, 1.06, 6.476], [-1.564, -1.055, 6.476], [-3.945, -1.035, 7.612], [-2.294, 3.178, 7.612], [-5.43, 1.244, 8.087], [-6.812, -3.35, 8.087], [-1.53, -1.082, 9.212], [-7.708, 1.101, 9.212], [-4.616, 0.005, 9.183], [-7.71, -2.17, 9.183], [-3.015, 1.014, 9.175], [-6.226, -0.996, 9.175], [-2.43, 3.291, 10.459], [-3.884, -1.201, 10.459], [-5.257, 1.106, 10.608], [-6.884, -3.141, 10.608], [-6.152, -1.076, 11.843], [-3.065, 1.107, 11.851], [-6.161, -4.365, 11.879], [-6.146, 2.214, 11.879], [-7.638, 1.024, 11.897], [-1.583, -0.984, 11.855], [-3.938, -0.974, 13.009], [-2.281, 3.138, 13.013], [-6.834, -3.347, 13.432], [-5.389, 1.26, 13.434], [-1.515, -1.06, 14.652], [-4.54, -0.086, 14.478], [-7.685, 1.108, 14.542], [-7.763, -2.059, 14.479], [-3.033, 1.076, 14.605], [-6.176, -1.029, 14.461], [-8.579, -0.843, 15.566], [-3.745, -1.317, 15.564], [-5.574, 0.409, 17.326], [-10.737, -1.124, 17.499], [-6.653, -2.626, 17.334], [-8.159, -0.392, 17.364], [-7.165, 2.543, 17.367], [-9.193, -3.305, 17.31], [-7.631, 1.062, 19.352], [-3.511, -0.386, 19.38], [-8.655, -1.863, 19.378], [-6.085, -1.12, 19.338], [-5.077, 1.75, 19.414], [-10.187, 0.369, 19.413], [-5.545, 0.323, 21.395], [-10.691, -1.134, 21.395], [-6.572, -2.59, 21.395], [-8.118, -0.405, 21.395], [-7.091, 2.508, 21.395], [-9.145, -3.318, 21.395], [-7.604, 1.051, 23.492], [-3.485, -0.406, 23.492], [-8.632, -1.862, 23.492], [-6.058, -1.134, 23.492], [-5.031, 1.779, 23.492], [-10.178, 0.323, 23.492]]}, "run_times": ["search of a film's placings with PET-MAD (64 atoms): 72 s on 16 vCPUs (AMD EPYC).", "r²SCAN+rVV10 relaxation of a slab, 5 runs (24 to 64 atoms): 24 to 144 s each on 16 vCPUs (AMD EPYC, Intel Xeon).", "r²SCAN+rVV10 levels of a slab (64 atoms): 53 s on 16 vCPUs (AMD EPYC)."]}